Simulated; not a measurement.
{"formula": "SrIrIn2", "space_group": "Cmcm", "property": "surface energy and work function", "of": {"face": "(0 0 1)", "termination": "In, with SrIr at 1.56 Å beneath it as cut"}, "method": {"name": "r²SCAN on a slab", "program": "dft", "known_error": "In our r²SCAN tests, work functions were 0.2 eV too low on average and up to 0.7 (37 faces of 16 crystals), and five elements' mean surface energies within 21% of measurement; compounds' are untested."}, "notes": ["The surface stress is rough: in our test on one face of a metal, it went from 0.8 to 1.9 N/m with the mesh and the thickness.", "The slab is bare and stoichiometric. A learned potential (PET-OMat) chose its cut and starting positions, from which r²SCAN relaxed it. A reconstruction may have been missed, and no other thickness was tried.", "The values leave out spin–orbit coupling."], "values": {"surface_energy_J_per_m2": 0.93, "work_function_eV": 3.81, "tensile_surface_stress_averaged_over_directions_N_per_m": 0.9, "outer_atoms_move_out_from_slab_middle_A": {"In": -0.07}}, "structure": {"cell": {"a": 4.398, "b": 11.091, "c": 7.96}, "sites": [["Sr", "4c", 0, 0.0593, 0.25], ["Ir", "4c", 0, 0.7814, 0.25], ["In", "8f", 0, 0.3429, 0.054]], "relaxed_in": "r²SCAN", "starting_structure": "a calculated one from the Materials Project", "slab": {"atoms": 16, "thickness_A": 15.9, "surface_cell": {"a": 4.4, "b": 5.97, "gamma": 68.4}}}, "ground_state": {"method": "r²SCAN", "program": "dft", "energy_above_hull_meV_per_atom": 0, "magnetic_order": "none"}, "notes_on_the_results": {"notes": ["The cut breaks 16.4 Sr–In (3.45 Å), 12.3 In–In (3.13 to 3.59 Å) and 8.2 Ir–In (2.78 Å) bonds per nm², for the two new faces together."]}, "run_times": {"this_property": ["The learned potential PET-OMat, first guess at the structure, which DFT may not use (8 atoms): 9 s on 4 vCPUs (AMD EPYC).", "The learned potential PET-OMat, screening and relaxations of candidate slabs, 3 runs (at most 112 atoms): from 30 s (1 face) to 2.7 min (14 faces) on 16 vCPUs, summing to 3.8 min.", "r²SCAN relaxation in a fixed cell, 3 runs (cell with vacuum): from 30 s (16 atoms, 81 k-points, 5 steps) to 64 s (40 atoms, 20 k-points, 6 steps) on 16 vCPUs (AMD EPYC), summing to 2.2 min.", "r²SCAN single point, 6 runs: from 14 s (8 atoms, 1,050 k-points) to 54 s (40 atoms, 35 k-points, cell with vacuum) on 16 vCPUs (AMD EPYC), summing to 2.9 min.", "Together these used 2.4 vCPU-hours.", "These runs were for 3 cuts of its faces together."]}}